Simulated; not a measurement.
{"formula": "Li9NS3", "space_group": "Pm-3m", "property": "lattice thermal conductivity", "of": {"temperature_K": 300}, "method": {"name": "the phonons' Boltzmann equation with three-phonon, four-phonon and isotope scattering, and wave-like tunnelling between branches, on forces from r²SCAN", "program": "The DFT code, phono3py 4.13 and FourPhonon 1.3, with our own scripts for the force constants", "known_error": "In our test of r²SCAN near 300 K on 7 crystals with such strongly damped phonons, it was typically a factor of 1.4 from the measured value, and mostly too low."}, "notes": ["The crystal is taken as perfectly ordered, and any mixing of its elements on one kind of site, as in a solid solution, would usually lower the conductivity, and greatly if their masses differ widely.", "The conductivity is a mean over directions, for the perfect lattice as it is at 0 K, whether or not that survives to this temperature.", "The force constants were fitted to the forces in 46 randomly displaced supercells, with Born charges found by perturbation theory with r²SCAN.", "The strongest bonds set the cubic forces' share, which says little of a loosely held atom.", "The carriers' medians are weighted by the heat that each mode carries, and that of the free path needn't be the product of the other two. These medians follow whichever modes still carry the heat, so more scattering can raise them.", "Branches are counted from the lowest at each wavevector.", "The phonons' mesh has 729 wavevectors, and a listed mode's share of the heat is that of all its equivalent wavevectors together. The modes nearest Γ also stand for the longer waves that the mesh misses, so their shares, and those of the lowest frequencies, depend on the mesh. The four-phonon rates are sampled at random, so the lifetime and share of a mode that is scattered mostly that way can be far off.", "Tunnelling between branches is in the conductivity, and is left out of the shares of the heat and of the medians.", "An element's sites are numbered in the order in which the structure lists them.", "Wavevectors q are in the reciprocal axes of the conventional cell.", "The remaining notes are on the crystal's structure and ground state.", "The gap in r²SCAN is typically 20 to 30% too narrow, by our tests."], "caution": "Some of these results are doubtful; see the notes after them.", "structure": {"cell": {"a": 5.484}, "sites": [["Li", "1a", 0, 0, 0], ["Li", "8g", 0.2835, 0.2835, 0.2835], ["N", "1b", 0.5, 0.5, 0.5], ["S", "3d", 0.5, 0, 0]], "relaxed_in": "r²SCAN", "starting_structure": "a calculated one from the Materials Project"}, "values": {"conductivity_W_per_m_K": 3.6, "isotopically_pure_conductivity_W_per_m_K": 3.6, "conductivity_in_100_nm_grains_W_per_m_K": 3.1, "frequency_below_which_heat_is_carried_in_100_nm_grains_cm-1": {"50%": 106, "90%": 326}, "percent_of_heat_by_the_lowest_three_branches_in_100_nm_grains": 66, "lattice_thermal_diffusivity_mm2_per_s": 1.4, "isochoric_heat_capacity_MJ_per_m3_K": 2.61, "heat_carriers": {"median_free_path_nm": 16, "median_speed_km_per_s": 4.4, "median_lifetime_ps": 2.8, "percent_of_heat_capacity_that_carries_half_the_heat": 0.94}, "frequency_below_which_heat_is_carried_cm-1": {"50%": 96, "90%": 273}, "percent_of_heat_by_frequency_cm-1": {"0 to 50": 15, "50 to 100": 38, "100 to 150": 19, "150 to 200": 12, "200 to 250": 5, "250 to 300": 2, "300 to 350": 3, "350 to 400": 3, "over 400": 3}, "percent_of_heat_by_branch": {"1": 23, "2": 23, "3": 26, "4": 1, "5": 3, "6": 4, "7 to 39": 20}, "modes_that_carry_the_most_heat": [{"branch": 3, "at": "q = (1/9, 1/9, 0)", "equivalent_wavevectors": 12, "frequency_cm-1": 74, "speed_km_per_s": 7.5, "lifetime_ps": 5.7, "percent_of_heat": 7.0}, {"branch": 3, "at": "q = (1/9, 0, 0)", "equivalent_wavevectors": 6, "frequency_cm-1": 50, "speed_km_per_s": 7.3, "lifetime_ps": 9.5, "percent_of_heat": 6.4}, {"branch": 3, "at": "q = (2/9, 1/9, 0)", "equivalent_wavevectors": 24, "frequency_cm-1": 113, "speed_km_per_s": 6.9, "lifetime_ps": 2.8, "percent_of_heat": 4.4}, {"branch": 2, "at": "q = (1/9, 0, 0)", "equivalent_wavevectors": 6, "frequency_cm-1": 35, "speed_km_per_s": 5.2, "lifetime_ps": 11, "percent_of_heat": 3.8}, {"branch": 1, "at": "q = (1/9, 0, 0)", "equivalent_wavevectors": 6, "frequency_cm-1": 35, "speed_km_per_s": 5.2, "lifetime_ps": 11, "percent_of_heat": 3.8}, {"branch": 2, "at": "q = (1/9, 1/9, 0)", "equivalent_wavevectors": 12, "frequency_cm-1": 50, "speed_km_per_s": 5.1, "lifetime_ps": 6.5, "percent_of_heat": 3.7}, {"branch": 2, "at": "q = (2/9, 1/9, 0)", "equivalent_wavevectors": 24, "frequency_cm-1": 78, "speed_km_per_s": 4.9, "lifetime_ps": 4.4, "percent_of_heat": 3.5}, {"branch": 1, "at": "q = (1/9, 1/9, 0)", "equivalent_wavevectors": 12, "frequency_cm-1": 43, "speed_km_per_s": 4.3, "lifetime_ps": 8.4, "percent_of_heat": 3.4}], "heat_capacity_weighted_anharmonic_linewidth_percent_of_frequency": 5.7, "cubic_forces_at_classical_thermal_displacements_percent_of_harmonic": 19, "four_phonon_percent_of_heat_carrying_phonons_scattering": 16, "tunnelling_percent_of_conductivity": 16}, "ground_state": {"method": "r²SCAN", "program": "dft", "energy_above_hull_meV_per_atom": 6, "magnetic_order": "none"}, "notes_on_the_results": {"notes": ["The conductivity would be 24% higher without four-phonon scattering, and unchanged in the relaxation-time approximation.", "Our own correction for the longest sound waves, which phono3py's mesh samples poorly, gives 11% of the conductivity.", "The grains' walls are taken to scatter every phonon. The conductivity in grains includes 0.58 W/(m K) of tunnelling, which was calculated again with the walls' scattering added to the modes' widths.", "Tunnelling isn't calculated again for the mean values without four-phonon scattering and with one isotope of each element, but is held at 0.58 W/(m K).", "By the fitted force constants, the lowest optical mode at Γ is 172 cm⁻¹, with 50% of its kinetic energy on S and 49% on Li (45% on Li1); and the lowest mode of the waves that double the cell, at R, is 96 cm⁻¹, with 73% of its kinetic energy on S and 27% on Li (27% on Li2). A mode can be low because its atoms are heavy, so these shares needn't show which atom is held most loosely.", "At 300 K its phonons are strongly damped. Heat then also shifts their frequencies, which is left out, and can change the value by a third or more.", "A separate calculation of its harmonic spectrum, by frozen waves, found no imaginary mode at its own wavevectors."]}, "run_times": {"this_property": ["Drawing of randomly displaced supercells: 1 s on 4 vCPUs (AMD EPYC).", "r²SCAN single point, 32 runs: from 8 s (39 atoms, 6 k-points) to 16 s (65 atoms, 4 k-points) on 4 vCPUs (AMD EPYC), summing to 6.5 min.", "r²SCAN single point, 18 runs: from 4 s (52 atoms, 2×2×2 k-mesh) to 10 s (65 atoms, 12 k-points) on 16 vCPUs (AMD EPYC), summing to 2.0 min.", "r²SCAN DFPT permittivity and Born charges with their ground state (13 atoms, 5×5×5 k-mesh, further k-points of its own for the field's response): 7 s on 16 vCPUs (AMD EPYC).", "phono3py and FourPhonon, phonon Boltzmann transport with three-phonon scattering and randomly sampled four-phonon processes, after a fit of force constants to given forces (13 atoms, 729 three-phonon q-points): 91 s on 16 vCPUs (AMD EPYC).", "Together these used 84 vCPU-minutes."]}}